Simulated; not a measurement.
{"formula": "Cu2CoCl4", "space_group": "I-42m", "property": "magnetic ordering temperature, exchange couplings and magnons", "method": {"name": "r²SCAN+U (U = 2.3 eV on Co) fit to collinear orders' energies, with a classical Monte Carlo", "program": "Our DFT code and UppASD 6.0.2", "known_error": "On oxides and fluorides with a U it was mostly too low, and came within a quarter of the measured ordering temperature for 7 of 9 in our first test but only 1 of 11 in a second, where it gave 0.1 to 2 times the measured one, and it was far too high for a ferromagnetic iodide."}, "notes": ["The couplings are from the energies of collinear orders, with the relaxed crystal held. 12 runs were made, in cells of up to 28 atoms. The k-meshes have 16 to 36 points.", "The Curie–Weiss temperature is much rougher than an ordering temperature, and can have the wrong sign where couplings compete.", "A coupling's neighbours are the number of such pairs that an atom of its first site has, on average.", "With the same couplings, quantum spins S would have mean-field and Curie–Weiss temperatures (S + 1)/S times as large as these classical ones.", "With a U the couplings and magnons may still be too strong. Classical spins order too low, which can hide that in the temperature.", "The remaining notes are on the crystal's structure and ground state.", "r²SCAN binds monovalent Cu in halides too weakly against divalent Cu and the metal, by 0.3 to 0.5 eV for each Cu atom in our tests against measurement. So it makes the real CuCl, CuBr and CuI unstable, and halides with less Cu too stable.", "In our tests on five chlorides and bromides, the gap in r²SCAN with a U was up to 1.5 eV too narrow.", "r²SCAN+U can choose the wrong magnetic order, or give one to a crystal that really has none."], "caution": "Some of these results are doubtful; see the notes after them.", "structure": {"cell": {"a": 5.371, "c": 10.448}, "sites": [["Cu", "4d", 0, 0.5, 0.25], ["Co", "2a", 0, 0, 0], ["Cl", "8i", 0.2484, 0.2484, 0.1239]], "relaxed_in": "r²SCAN+U (U = 2.3 eV on Co)", "starting_structure": "a calculated one, made by putting other elements into a structure from the Materials Project or the Crystallography Open Database and relaxing it with the learned potential PET-OMat"}, "values": {"neel_temperature_K": 1.0, "mean_field_temperature_K": 2.3, "curie_weiss_temperature_K": -2.1, "model_keeps_the_order": true, "magnon_bandwidth_meV": 0.4, "fastest_magnon_speed_km_per_s": 0.32, "mean_spins_with_what_they_induce_μB": {"Co": 3.0}, "chief_couplings": [{"pair": "Co–Co", "distance_Å": 5.37, "neighbours": 4, "spins": "half opposed", "J_meV": 0.01}, {"pair": "Co–Co", "distance_Å": 7.6, "neighbours": 4, "spins": "opposed", "J_meV": -0.15}]}, "ground_state": {"method": "r²SCAN+U", "program": "our DFT code", "energy_above_hull_meV_per_atom": 33, "magnetic_order": "antiferromagnetic"}, "repeats": [{"of": "a fit to the energies of spin orders", "report": ["Exchange couplings from the energies of collinear orders, by VASP with r²SCAN+U, with the relaxed crystal held. 12 runs were made, in cells of up to 28 atoms. The k-meshes have 10 to 25 points.", "They are fitted to E = −Σ J e·e over pairs of unit vectors, so a positive J favours parallel spins. There are 3 couplings, out to 7.6 Å, which take in those of longer bonds. Of those, 1 is too small to tell from none, and taken as none. The fit misses the energies by 0.06 meV per spin, over a range of 0.63. The spins are Co 3.0 μB, by the orders' net moments.", "The chief couplings in meV, each with the first atom's number of such neighbours and how their spins lie: Co–Co +0.02 (8 at 6.46 Å, half opposed), −0.14 (4 at 7.60 Å, opposed).", "All of one atom's couplings add up to: Co +0.55 meV. In such a sum each counts as positive where it favours this order. In the model, parallel spins lie 0.48 meV per spin above this order, with the structure held. A ground state's lead needn't agree, since there parallel spins relax a structure of their own.", "Cooled in UppASD, the model ends in a spiral or canted state, under 0.01 meV per spin below this order. That gain is 0.6% of the cooled state's energy. In that state the Co–Co pairs at 6.46 Å that are opposed in this order have a mean cosine of −0.09, and the Co–Co pairs at 6.46 Å that are parallel in this order have a mean cosine of +0.17. The gain is under twice what the fit misses its own energies by, so it doesn't show which state is really lower.", "In a classical Monte Carlo (UppASD) the cooled state orders at 1.0 K, against 2.1 K in mean field. That state isn't the ground state's order, but is nearly level with it and has no net moment either, so its temperatures are taken for the crystal's. In one direction its order has next to no stiffness, since its layers are hardly coupled or since couplings cancel, and a lone layer of such spins never quite orders. So the Monte Carlo's figure is only an estimate: the temperature at which the order spreads across the finite sample that was simulated, or across one of its layers. The real temperature would depend on the anisotropy, which is left out. The Curie–Weiss temperature is −1.6 K for these classical spins, and would be (S + 1)/S times that for quantum spins S with the same magnons.", "That fit is too poor for any of this to count as a value. Such a misfit comes from couplings of more than two spins, from orbitals that are filled differently in different orders, or from longer couplings than could be fitted.", "VASP's fit, in which another order lies lower and orders at 1.0 K, misses its own energies by over 6% of their range."], "run_times": {"this_calculation": ["UppASD, classical Heisenberg Monte Carlo temperature scan with the model's ground state and spin waves (2 spins and 12 couplings per cell, supercells of some thousands of spins): 83 s on 16 vCPUs (AMD EPYC)."]}}], "notes_on_the_results": {"notes": ["They are fitted to E = −Σ J e·e over pairs of unit vectors, so a positive J favours parallel spins. There are 3 couplings, out to 7.6 Å, which take in those of longer bonds. Of the couplings, 1 is too small to tell from none, and taken as none. The fit misses the energies by 0.01 meV per spin, where those energies span 0.61 meV per spin.", "All of one atom's couplings add up to: Co +0.58 meV. In such a sum each counts as positive where it favours this order. In the model, parallel spins lie 0.57 meV per spin above this order, with the structure held.", "In the model this order is stable against every small turn, so no spiral, canting or other order lies lower.", "In one direction its order has next to no stiffness, since its layers or chains are hardly coupled or since couplings cancel, and a lone layer or chain of such spins never quite orders. So the Monte Carlo's figure is only an estimate: the temperature at which the order spreads across the finite sample that was simulated, or across one of its layers. Whether and where the real crystal orders would depend on its anisotropy and on quantum fluctuations, which are left out.", "The magnons are from linear spin-wave theory without anisotropy. The long waves' speed in the slowest direction couldn't be settled."]}, "run_times": {"this_property": ["Our DFT code, r²SCAN+U single point, 6 runs (14 atoms, spin-polarised): from 15 s (36 k-points) to 33 s (30 k-points) on 4 vCPUs (Intel Xeon), summing to 2.7 min.", "Our DFT code, r²SCAN+U single point, 6 runs (28 atoms, spin-polarised): from 26 s (3×3×3 k-mesh) to 87 s (25 k-points) on 16 vCPUs (Intel Xeon), summing to 4.1 min.", "UppASD, classical Heisenberg Monte Carlo temperature scan with the model's ground state and spin waves (2 spins and 8 couplings per cell, supercells of some thousands of spins): 24 s on 16 vCPUs (AMD EPYC).", "Together these used 82 vCPU-minutes."]}}